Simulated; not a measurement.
{"formula": "Y8InSe4", "space_group": "I4/m", "property": "electric field gradients and quadrupole couplings", "method": {"name": "r²SCAN+rVV10", "program": "dft", "known_error": "In our tests on 74 crystals, 83 quadrupole couplings of various elements lay typically 10% from the measured ones, and within 25% four times in five, though small ones can be far off."}, "notes": ["The gradients are for atoms at rest. Vzz is the tensor's principal value of largest size. A coupling is the size of eQVzz/h, for the isotope's tabulated quadrupole moment Q (Stone, IAEA, INDC(NDS)-0833, 2021). A site's number counts its element's sites in the structure's order.", "Spin–orbit coupling is left out, which can move the gradients at and beside In. In our tests it moved some heavy elements' by next to nothing, and Bi's in Bi₂Se₃ by over half."], "caution": "Some of these results are doubtful; see the notes after them.", "values": {"sites": {"Y1": {"Vzz_1e21_V_per_m2": 4.7, "asymmetry": 0.45}, "Y2": {"Vzz_1e21_V_per_m2": -1.96, "asymmetry": 0.55}, "In": {"Vzz_1e21_V_per_m2": 1.03, "asymmetry": 0.0, "Vzz_axis": "along c", "isotope": "115In", "quadrupole_coupling_size_MHz": 19.2, "highest_NQR_line_MHz": 3.21}, "Se": {"Vzz_1e21_V_per_m2": 2.19, "asymmetry": 0.65}}}, "structure": {"cell": {"a": 13.343, "c": 3.971}, "sites": [["Y", "8h", 0.0472, 0.3432, 0], ["Y", "8h", 0.3428, 0.3807, 0], ["In", "2a", 0, 0, 0], ["Se", "8h", 0.1592, 0.6957, 0]], "relaxed_in": "r²SCAN+rVV10", "starting_structure": "a calculated one from the Alexandria database"}, "ground_state": {"method": "r²SCAN+rVV10", "program": "dft", "energy_above_hull_meV_per_atom": 97, "magnetic_order": "none"}, "notes_on_the_results": {"notes": ["At In, a coarser mesh of k-points changes the gradient by 7%.", "By Löwdin's projections, In's p orbital along the axis of Vzz holds 0.81 electrons, and the two across it 0.94 each on average. These counts move charge from anions to cations, so they compare only between sites with like neighbours, and to about 0.03 electron. In our tests an imbalance of under 0.2 electron followed the gradient poorly.", "At Y1, Y2 and Se, a coarser mesh of k-points may change the gradient by up to a quarter, or by 0.04 × 10²¹ V/m² where it is small."]}, "run_times": {"this_property": ["r²SCAN+rVV10 single point with electric field gradients, 2 runs (13 atoms): 25 s (324 k-points) and 34 s (625 k-points) on 16 vCPUs (Intel Xeon).", "r²SCAN+rVV10 single point (13 atoms, 324 k-points): 33 s on 16 vCPUs (Intel Xeon).", "Together these used 25 vCPU-minutes."]}}